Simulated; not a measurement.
{"formula": "Mn3Sn2", "space_group": "Pnma", "property": "surface energy and work function", "of": {"face": "(1 0 0)", "termination": "2 Mn, with MnSn at 1.07 Å beneath it as cut"}, "method": {"name": "r²SCAN on a slab", "program": "dft", "known_error": "In our r²SCAN tests on four faces of Fe and Ni, work functions were 0.25 to 1.0 eV too low, and Fe's mean surface energy matched measurement; other magnets' are untested."}, "notes": ["The slab was started in the crystal's magnetic order, and no other was tried at the face.", "The surface stress is rough: in our test on one face of a metal, it went from 0.8 to 1.9 N/m with the mesh and the thickness.", "The moments are sizes, for each element's outermost atoms, however deep those lie. Each is within a sphere whose radius is about 0.4 of its atom's shortest bond, so a change in that bond at the face changes the value by that alone.", "The cut breaks 28.9 Mn–Sn (2.67 to 2.89 Å) and 8.2 Mn–Mn (2.88 Å) bonds per nm², for the two new faces together.", "The slab is bare and stoichiometric. A learned potential (PET-OMat) chose its cut and starting positions, from which r²SCAN relaxed it. A reconstruction may have been missed, and no other thickness was tried.", "The values leave out spin–orbit coupling.", "The remaining notes are on the crystal's structure and ground state.", "r²SCAN can give a metal moments that are too large, or that the real one lacks, and can choose the wrong order.", "r²SCAN's large moments on Mn made several metals' volumes over 5% too large in our tests."], "caution": "The crystal's structure or ground state is in some doubt; see the notes after the results.", "structure": {"cell": {"a": 7.609, "b": 5.597, "c": 8.669}, "sites": [["Mn", "4c", 0.0892, 0.25, 0.1209], ["Mn", "8d", 0.2339, 0.5074, 0.8691], ["Sn", "4c", 0.4019, 0.25, 0.6408], ["Sn", "4c", 0.4388, 0.25, 0.0954]], "relaxed_in": "r²SCAN", "starting_structure": "a calculated one from the Materials Project", "slab": {"atoms": 40, "thickness_A": 15.2, "surface_cell": {"a": 5.6, "b": 8.67, "gamma": 90.0}}}, "values": {"surface_energy_J_per_m2": 1.21, "work_function_eV": 4.05, "tensile_surface_stress_averaged_over_directions_N_per_m": 0.1, "outer_atoms_move_out_from_slab_middle_A": {"Mn": -0.2}, "moment_within_spheres_of_topmost_atoms_μB": {"Mn": 4.15}, "their_moment_within_spheres_in_the_crystal_μB": {"Mn": 3.72}}, "ground_state": {"method": "r²SCAN", "program": "dft", "energy_above_hull_meV_per_atom": 0, "magnetic_order": "ferromagnetic", "kind_of_order_is_decided_in_this_method": false}, "notes_on_the_results": {"notes": ["Another cut of this face gives 1.06 J/m².", "The remaining notes are on the crystal's structure and ground state.", "Learned potentials relaxed some other structures of this formula and put them higher, and DFT didn't calculate them, so one may still be lower.", "The magnetic order is undecided, since the lowest states are too close to rank with confidence."]}, "run_times": {"this_property": ["The learned potential PET-OMat, first guess at the structure, which DFT may not use (20 atoms): 9 s on 4 vCPUs (AMD EPYC).", "The learned potential PET-OMat, screening and relaxations of candidate slabs, 3 runs (at most 96 atoms): from 70 s (1 face) to 2.6 min (12 faces) on 16 vCPUs (AMD EPYC), summing to 5.0 min.", "r²SCAN relaxation in a fixed cell, 5 runs (40 atoms, spin-polarised, cell with vacuum): from 88 s to 3.4 min (both of those: 35 k-points, 5 steps) on 16 vCPUs (AMD EPYC), summing to 12 min.", "r²SCAN single point, 8 runs (spin-polarised): from 65 s (20 atoms, 630 k-points) to 4.0 min (40 atoms, 80 k-points, cell with vacuum) on 16 vCPUs (AMD EPYC), summing to 18 min.", "Together these used 9.4 vCPU-hours.", "These runs were for 5 cuts of its faces together."]}}